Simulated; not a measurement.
{"formula": "VO2", "space_group": "Pnma", "property": "vacancy", "of": {"defect": "V vacancy", "charge": 0}, "method": {"name": "r²SCAN+U (U = 1 eV on V) supercell, relaxed in a fixed cell", "program": "dft", "known_error": ""}, "notes": ["It is in a ferromagnetic supercell of 72 atoms that repeats every 10.5 Å.", "With a U, the energy of elemental V has a shift that is fitted to measured formation enthalpies.", "In the compound the chemical potential of V is at most its element's, and wherever it is lower, the vacancy costs less by as much.", "Only the neutral defect was calculated, though in a crystal with a gap a charged one may cost less.", "The remaining notes are on the crystal's structure and ground state.", "A crystal with this formula and space group has been made, but this one began from another, predicted structure, and needn't have the same arrangement of atoms.", "r²SCAN+U can choose the wrong magnetic order, or give one to a crystal that really has none.", "A U can give moments to a compound with one d electron that really has none, as it does the metal SrVO₃, and VO₂, whose ions really pair."], "caution": "The crystal's structure or ground state is in some doubt; see the notes after the results.", "structure": {"cell": {"a": 5.634, "b": 3.65, "c": 8.867}, "sites": [["V", "4c", -0.0284, 0.25, 0.1321], ["O", "4c", 0.203, 0.25, 0.2884], ["O", "4c", 0.4481, 0.25, 0.5818]], "relaxed_in": "r²SCAN+U (U = 1 eV on V)", "starting_structure": "a calculated one from the Alexandria database"}, "values": {"formation_energy_with_its_atom_put_in_its_element_eV": 5.89, "element_as": "V's fitted energy", "change_of_net_moment_muB": -5.0}, "ground_state": {"method": "r²SCAN+U", "program": "dft", "energy_above_hull_meV_per_atom": 29, "magnetic_order": "ferromagnetic"}, "notes_on_the_results": {"notes": ["Relaxing moves the nearest atoms: 5 O by 0.12 to 0.39 Å outwards.", "The crystal's gap in r²SCAN+U is 0.74 eV, and the vacancy leaves no level deep in it, and no free electrons or holes. Its empty levels lie down to about 0.1 eV under the conduction band.", "If V's charge in the crystal is +4, as was assumed, its vacancy leaves four holes. A U can hold them on single atoms, so relaxations were started with them on chosen atoms, and with none chosen. In the lowest, they go mainly to 2 V at 3.0 Å and 2 V at 3.5 Å from the empty site. The moment within those atoms' spheres is 0.0 to 0.2 μB, against 0.8 in the crystal. Every start ended in that state. No start put a lone hole on a single anion. Other placements may be lower.", "A learned potential (PET-OMat) gave DFT its first guess, and found no other low minimum by pushing the atoms around this vacancy. Five further starting structures for DFT had a new bond or two between the vacancy's anions, or one anion moved into the empty site. Those gave no clearly lower form. Also relaxed: the same site from a starting structure with bonded anions, 3.12 eV higher (its largest move is O's 0.99 Å and its shortest new contact is O–O at 1.46 Å).", "The remaining notes are on the crystal's structure and ground state.", "The crystal's relaxation moved far from the starting structure.", "The crystal lies 29 meV per atom above another structure of this formula, one from our own calculations in space group P2_1/c.", "Another structure of this formula, a measured one (COD 3000344) in space group P2_1/c, lies 20 meV per atom below the crystal.", "The gap depends on the magnetic order: on the k-points of the final runs in r²SCAN+U, an order with opposed spins at +13.6 meV per V has a gap about 0.5 eV wider than the given order's."]}, "run_times": {"this_property": ["The learned potential PET-OMat, relaxations of a supercell with a vacancy (71 atoms, 1 defect position): 3.3 min on 16 vCPUs (AMD EPYC).", "r²SCAN+U relaxation in a fixed cell, 20 runs (16 k-points, spin-polarised): from 82 s (72 atoms, 5 steps) to 14 min (71 atoms, 20 steps) on 16 vCPUs, summing to 2.4 h.", "r²SCAN+U single point (12 atoms, 96 k-points, spin-polarised): 16 s on 4 vCPUs (AMD EPYC).", "r²SCAN+U single point, 3 runs (spin-polarised): from 8 s (12 atoms, 288 k-points) to 2.2 min (71 atoms, 48 k-points) on 16 vCPUs (AMD EPYC), summing to 4.6 min.", "Together these used 41 vCPU-hours.", "Its runs, timed or not, include those on the perfect crystal, but not any shared ones behind its element's energy."]}}